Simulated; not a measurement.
{"formula": "LaInTe2", "space_group": "R3m", "property": "electric field gradients and quadrupole couplings", "method": {"name": "r²SCAN+rVV10", "program": "dft", "known_error": "In our tests on 74 crystals, 83 quadrupole couplings of various elements lay typically 10% from the measured ones, and within 25% four times in five, though small ones can be far off."}, "notes": ["The gradients are for atoms at rest. Vzz is the tensor's principal value of largest size. A coupling is the size of eQVzz/h, for the isotope's tabulated quadrupole moment Q (Stone, IAEA, INDC(NDS)-0833, 2021). A site's number counts its element's sites in the structure's order.", "Spin–orbit coupling is left out, which can move the gradients at and beside In and Te. In our tests it moved some heavy elements' by next to nothing, and Bi's in Bi₂Se₃ by over half.", "The remaining notes are on the crystal's structure and ground state.", "The crystal lies 148 meV per atom above another structure of this formula, one from Alexandria in space group Amm2.", "Without spin–orbit coupling, a narrow gap in r²SCAN+rVV10 of a compound of Sb, Te, Hg or Tl can be too wide as well as too narrow."], "values": {"sites": {"La": {"Vzz_1e21_V_per_m2": 1.0, "asymmetry": 0.0, "isotope": "139La", "quadrupole_coupling_size_MHz": 4.97, "highest_NQR_line_MHz": 1.06}, "In": {"Vzz_1e21_V_per_m2": -2.72, "asymmetry": 0.0, "Vzz_axis": "along c", "isotope": "115In", "quadrupole_coupling_size_MHz": 50.8, "highest_NQR_line_MHz": 8.46}, "Te1": {"Vzz_1e21_V_per_m2": 3.44, "asymmetry": 0.0}, "Te2": {"Vzz_1e21_V_per_m2": 2.68, "asymmetry": 0.0}}}, "structure": {"cell": {"a": 4.582, "c": 24.551}, "sites": [["La", "3a", 0, 0, 0], ["In", "3a", 0, 0, 0.1697], ["Te", "3a", 0, 0, 0.4072], ["Te", "3a", 0, 0, 0.5898]], "relaxed_in": "r²SCAN+rVV10", "starting_structure": "a calculated one from the Alexandria database"}, "ground_state": {"method": "r²SCAN+rVV10", "program": "dft", "energy_above_hull_meV_per_atom": 148, "magnetic_order": "none"}, "notes_on_the_results": {"notes": ["By Löwdin's projections, In's p orbital along the axis of Vzz holds 0.41 electrons, and the two across it 0.33 each on average. These counts move charge from anions to cations, so they compare only between sites with like neighbours, and to about 0.03 electron. In our tests an imbalance of under 0.2 electron followed the gradient poorly."]}, "run_times": {"this_property": ["r²SCAN+rVV10 single point with electric field gradients (4 atoms, 256 k-points): 13 s on 4 vCPUs (AMD EPYC).", "r²SCAN+rVV10 single point (4 atoms, 256 k-points): 24 s on 4 vCPUs (Intel Xeon).", "Together these used 2.5 vCPU-minutes."]}}